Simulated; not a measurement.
{"formula": "SrLaPd", "space_group": "Cmcm", "property": "optical response and colour of a metal", "method": {"name": "r²SCAN+rVV10", "program": "dft", "known_error": "In our tests on 21 metals, its reflectance near 633 nm missed the measured one by 4 percentage points in the median, but by 19 to 28 in copper, TiN and AuAl₂, and in an earlier test by 38 in VN."}, "notes": ["The spectrum is that of independent particles, without local fields or spin–orbit coupling. The free electrons' damping isn't calculated, but taken as 0.1 eV. The transitions between bands are smeared by 0.1 eV, and their lifetimes, which would smooth peaks and dips, are left out.", "A reflectance is a flat surface's at normal incidence, and the colour is that of its mirror reflection in daylight. They and ε are means over polarisations. The film is free-standing and has that mean ε, and the sunlight is AM1.5G. The sphere is far smaller than the wavelength, and a value for a range is a mean over photon energy. The dip is the lowest clear local minimum from 390 to 750 nm, and its place is only rough.", "r²SCAN+rVV10 misplaces the f levels of La, so the transitions from or to them are unreliable.", "The lowest plasmon is taken as the first energy at which ε₁ rises through zero with an ε₂ under 2, or under 5 if that zero is sharp. The strongest peak of energy loss can lie far higher. Over 8 eV ε₁ often grazes zero, so the plasmon can be many eV wide, and another zero could have counted. Its energy hasn't been tested against measurement."], "values": {"unscreened_plasma_energy_of_free_electrons_eV": 3.33, "least_unscreened_plasma_energy_over_polarisations_eV": 2.5, "polarisation_of_plasmon_and_onset": "along c", "lowest_plasmon_eV": 9.68, "interband_onset_eV": null, "reflectance_percent": {"450 nm": 42, "550 nm": 48, "633 nm": 55, "650 nm": 56}, "permittivity_at_633_nm": {"ε1": -5.2, "ε2": 11}, "dip_in_reflectance": {"wavelength_nm": 400, "reflectance_percent": 34}, "interband_ε2": {"0.5 eV": 43, "0.75 eV": 30, "1 eV": 23, "1.25 eV": 22, "1.5 eV": 16, "2 eV": 9.9, "3 eV": 5.8, "5 eV": 4.1}, "plasmonic_quality_−ε1/ε2_at_633_nm": 0.49, "colour_CIELAB": {"L*": 76, "a*": 2, "b*": 8, "C*": 8}, "sunlight_absorbed_by_an_opaque_piece_percent": 44, "daylight_through_a_10_nm_film_percent": 43, "width_of_hyperbolic_range_eV": 0.0, "absorption_of_a_small_sphere_in_water_um2_per_um3": {"400 to 700 nm": 32, "700 to 1350 nm": 7.9}, "mean_interband_ε2_from_800_to_2500_nm": 25}, "structure": {"cell": {"a": 4.049, "b": 23.441, "c": 4.36}, "sites": [["Sr", "4c", 0, 0.1843, 0.25], ["La", "4c", 0, 0.4357, 0.25], ["Pd", "4c", 0, 0.0435, 0.25]], "relaxed_in": "r²SCAN+rVV10", "starting_structure": "a calculated one from the Alexandria database"}, "ground_state": {"method": "r²SCAN+rVV10", "program": "dft", "energy_above_hull_meV_per_atom": 44, "magnetic_order": "none"}, "notes_on_the_results": {"notes": ["The free electrons' plasma energy is 3.33 eV (3.2 along a, 2.5 along b and 4.1 along c). The plasmon is given for light polarised along c, where the crystal conducts best. That polarisation's ε₁ first rises through zero at 3.77 eV, but with an ε₂ of 4.7 that is too damped to count as a plasmon. With such a loss a zero counts only if its width is under a fifth of its energy, and this one's width is 1.21 eV. The lowest zero that is sharp, or has little loss, is the plasmon at 9.68 eV.", "For light polarised along c, the ε₂ of the transitions between bands is already over 1 at 0.3 eV, the lowest energy that is looked at, so no onset is given. A clear window, in which it stays under 1 just above the plasmon, is looked for only where the plasmon lies under 5 eV.", "At 633 nm, by axis, ε is −7.8 + 12i along a, −2.1 + 8.8i along b and −5.9 + 11i along c. Depending on the polarisation, it reflects 62% along a, 46% along b and 58% along c, a contrast of 16 points.", "The absorption of a small sphere of it in water has no strong, clear peak between 0.5 and 5 eV, but rises to 100 μm² per μm³ by 5 eV. The sphere's plasmon needs ε₁ near −3.5 and a small ε₂.", "From 3.78 eV to 4.64 eV, ε₁ is negative for one polarisation and positive for another, and that is the widest of several such stretches. But to count as hyperbolic it has to be larger in size than ε₂ in both, and no such range is 0.05 eV wide. Within that stretch it comes nearest at 4.12 eV, where ε is −1.1 + 6.8i along a, 0.36 + 4.4i along b and 0.68 + 6.1i along c."]}, "run_times": {"this_property": ["r²SCAN+rVV10 single point with independent-particle optics (6 atoms, 384 k-points, 192-point k-mesh for the optics, 141 bands, k·p interpolation between the k-points): 1.9 min on 4 vCPUs (AMD EPYC)."]}}